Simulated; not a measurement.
{"step": "CH3NH2* → CH3NH* + H*", "face": "tetragonal WSi₂(112)", "about": "Part of a network of reactions for the thermal atomic layer deposition of WSi2 on itself. The slab was cut from the crystal at rev-vdW-DF2's lattice (a = 3.226, c = 7.858 Å), and is 8.4 Å thick, with its lowest 57% of atoms held and Si outermost. In rev-vdW-DF2 it had the lowest surface energy of 19 endings of 9 low-index faces that aren't polar, each in its smallest cell, at chemical potentials midway between those of the film's equilibria with its two neighbouring solids. In rev-vdW-DF2's tests of this slab with Cl, CO and an adatom, a finer k-mesh than the energies' moved an energy of adsorption by up to 0.005 eV (0.3%), a wider cell (where the site was the same) by 0.04 eV (2.4%), and more held layers by 0.09 eV (5.5%), where the percentages are of those energies' mean size. Its outer atoms shift off their symmetric places, in patterns that lie within 0.02 eV a cell of one another. The film is taken to be this form of the crystal, though it may grow in another, or be amorphous.", "method": "Plane-wave PAW DFT in our DFT code. rev-vdW-DF2 made the structures and vibrations, from starts that learned potentials proposed, and r²SCAN+rVV10, optB88-vdW and RPBE are single points on those structures. optB88-vdW is close kin to rev-vdW-DF2, so their agreement shows little, and RPBE has no dispersion, so it binds large fragments too weakly. A star marks what is adsorbed. Each fragment is alone in its cell on a clean face, where a film that grows is crowded and rough. Energies are electronic, with no zero-point energy unless they say so. The slab is W24Si60, with its lowest 48 atoms held, in a cell of 1.24 nm² by 25 Å, with a dipole correction. Its k-mesh is 2×2 shifted for structures and 3×3 for energies, which are extrapolated from a Gaussian smearing of 0.2 eV. Each energy had a search for lower electronic states. rev-vdW-DF2's also tested for a magnet, and the other methods have spin only where it found one. Wavenumbers are with the slab held still, so by the reduced mass the stretch of a bond to one of its atoms is too low, by up to about half where that atom is much the lighter. Reactants and products are each at their lowest found, and apart, from runs that aren't among those timed here. Free molecules and solids were relaxed in rev-vdW-DF2 too, in cells and meshes of their own, and each method has one cutoff for them and the slab. Atoms count as bonded within 1.22 times the sum of their covalent radii plus 0.1 Å, and hollows of different stacking aren't told apart.", "search": "The learned potential PET-MAD began 18 scans and 40 guesses with the bonds half made, and refined the lowest, which it also tried at 24 other places. Another learned potential climbed from 32 copies of the lowest tops. DFT tried 4 of the lowest paths, and a lower one may exist. Moves between sites and conformers are taken to be faster than the step. One calculator jumped between all these structures, which is the likely cause of any warning on its trajectory's energy.", "known_errors": ["Against 15 barriers of small molecules on Ru, Rh, Ir and NiAl, derived from measurements (three are those of functionals that match molecular beams, one of them RPBE), the mean absolute error was 0.41 eV (46% of the mean size) in rev-vdW-DF2, 0.50 (55%) in r²SCAN+rVV10, 0.35 (39%) in optB88-vdW and 0.16 (18%) in RPBE. On average rev-vdW-DF2 put the 7 from the gas 0.56 eV (77%) too low, the 5 splittings on the surface 0.29 eV (31%) too low and the 3 recombinations 0.28 eV (22%) too high. In rev-vdW-DF2, 29 differences between them of over 0.2 eV (0.87 on average) were 58% off, and 86% had the right sign. So rev-vdW-DF2 missed our pass mark (0.2 eV and 25%, with differences under 50% off and 85% right in sign). RPBE met it. Trends between faces are barely tested. No measured case had a halogen, a precursor or a large ligand, or was on Mo or a silicide.", "A random 162 steps were searched again on PET-MAD alone, about three times as hard and from another seed. In rev-vdW-DF2 its top was over 0.1 eV lower (about 14% of a typical barrier) in 24, and that much higher in 11. Only 10 of the lower ones were converged saddles that lead to the products, and those were at most 0.5 eV lower.", "As a test of the program alone, VASP made r²SCAN+rVV10 single points on the same structures for 1099 steps of smaller fragments without spin. Its barriers differed from our DFT code's by a mean 0.004 eV (0.6% of their mean size), and by at most 0.03."], "outcome": "The top is a saddle that was converged on DFT's forces, with a negative curvature along its mode. DFT relaxations from its two sides gave the structures before and after it. Those could stop at 0.05 eV/Å, so either may be a shelf and no true minimum.", "top_above_the_reactants_eV": {"rev-vdW-DF2": 0.9, "r²SCAN+rVV10": 0.98, "optB88-vdW": 0.91, "RPBE": 0.98, "range": "0.08 eV, 8% of their mean size (0.08 eV without RPBE)"}, "top_above_the_free_molecule_eV": {"rev-vdW-DF2": -0.38, "r²SCAN+rVV10": -0.48, "optB88-vdW": -0.36, "RPBE": 0.23, "range": "0.71 eV, 196% of their mean size (0.12 eV without RPBE)", "signs": "differ, but only by RPBE's"}, "reaction_energy_eV": {"rev-vdW-DF2": -0.54, "r²SCAN+rVV10": -0.58, "optB88-vdW": -0.62, "RPBE": -0.58, "range": "0.08 eV, 14% of their mean size (0.08 eV without RPBE)", "signs": "agree"}, "rates": {"about": "By transition-state theory, at kT/h over the highest in free energy of the top and the two sides, with no tunnelling, diffusion or count of equivalent paths. Where two fragments meet, a constant is per site, and is to be multiplied by both coverages. The adsorbate's atoms vibrate harmonically on a rigid slab, with imaginary modes and those under 50 cm⁻¹ raised to that, which understates the entropy of what is loosely bound.", "°C": [200, 300, 400], "forward": {"rev-vdW-DF2_zero_point_change_to_the_top_eV": -0.22, "rev-vdW-DF2_prefactor_over_the_top_at_300_°C_per_s": "3.0e+12", "log10_rate_constant_per_s": {"rev-vdW-DF2": [5.2, 6.5, 7.4], "r²SCAN+rVV10": [4.3, 5.8, 6.9], "optB88-vdW": [5.1, 6.4, 7.4], "RPBE": [4.3, 5.8, 6.8], "range": [0.9, 0.7, 0.6], "range_without_RPBE": [0.9, 0.7, 0.5]}}, "backward": {"rev-vdW-DF2_zero_point_change_to_the_top_eV": -0.05, "rev-vdW-DF2_prefactor_over_the_top_at_300_°C_per_s": "1.2e+12", "log10_rate_constant_per_s": {"rev-vdW-DF2": [-2.8, -0.2, 1.6], "r²SCAN+rVV10": [-4.0, -1.2, 0.8], "optB88-vdW": [-3.7, -1.0, 1.0], "RPBE": [-4.1, -1.3, 0.7], "range": [1.3, 1.1, 0.9], "range_without_RPBE": [1.2, 1.0, 0.8]}}, "from_the_gas": {"about": "Of an ideal gas that is trapped at every collision, and then either leaves or takes this step, on 15 sites a nm².", "collisions_per_site_and_s_at_10_Pa": [14000.0, 13000.0, 12000.0], "log10_chance_per_collision": {"rev-vdW-DF2": [0.0, -0.2, -0.4], "r²SCAN+rVV10": [0.0, 0.0, -0.1], "optB88-vdW": [-0.1, -0.2, -0.5], "RPBE": [-5.4, -5.1, -4.8], "range": [5.4, 5.1, 4.7], "range_without_RPBE": [0.1, 0.2, 0.4]}}}, "in_rev-vdW-DF2": {"apart": {"CH3NH2*": "N to 1 Si", "CH3NH*": "N to 1 Si", "H*": "H to 1 Si"}, "along_the_path": {"before": {"eV_against_the_top_on_the_structures_mesh": -0.88, "parting_N5–H7_Å": 1.03, "bonded": "N to 1 Si"}, "top": {"eV_against_the_top_on_the_structures_mesh": 0.0, "parting_N5–H7_Å": 1.5, "bonded": "N to 1 Si; H to 1 Si"}, "after": {"eV_against_the_top_on_the_structures_mesh": -0.81, "parting_N5–H7_Å": 3.08, "bonded": "N to 1 Si; H to 1 Si"}}, "at_the_top": {"bonds_to_the_slab_Å": {"N5–Si(s)": [1.82], "H7–Si(s)": [1.74]}, "own_bonds_Å": {"C1–H2": 1.1, "C1–H3": 1.1, "C1–H4": 1.1, "C1–N5": 1.47, "N5–H6": 1.02}, "bader_charge_e": -0.59, "bader_charges_e": {"C1": 0.32, "H2": 0.03, "H3": 0.02, "H4": 0.02, "N5": -1.32, "H6": 0.37, "H7": -0.02}, "work_function_eV": {"clean": 4.63, "with_it": 4.01}, "largest_move_of_a_slab_atom_Å": 0.37, "wavenumbers_cm-1": "1147i 86 102 135 251 341 505 648 887 1023 1043 1079 1116 1304 1401 1434 1453 2927 2988 3012 3393", "structure_Å": "C1 0.00 0.00 2.62; H2 -0.80 -0.56 2.11; H3 0.72 -0.73 3.03; H4 -0.44 0.57 3.45; N5 0.63 0.91 1.66; H6 1.21 1.63 2.09; H7 -0.47 1.54 0.86; Si(s) 1.25 0.39 0.02; Si(s) -1.58 1.33 -0.46"}}, "notes": ["No barrier was sought between the gas and its adsorbed state."], "run_times": ["a search for a fragment's poses with the learned potential PET-MAD (91 atoms): 244 s on 16 vCPUs (Intel Xeon).", "a search for a step's saddles with the learned potential PET-MAD (91 atoms): 745 s on 16 vCPUs (Intel Xeon).", "rev-vdW-DF2 search for a saddle and its ends in our DFT code, with the learned potential PET-MAD choosing the steps, 2 runs (91 atoms): 359 to 760 s each on 16 vCPUs (AMD EPYC).", "rev-vdW-DF2 relaxation of a slab in our DFT code (84 atoms): 26 s on 16 vCPUs (AMD EPYC).", "rev-vdW-DF2 single point on a slab in our DFT code, with a search for lower electronic states, 3 runs (84 to 91 atoms): 16 to 766 s each on 16 vCPUs (AMD EPYC, Intel Xeon).", "r²SCAN+rVV10 single point on a slab in our DFT code, with a search for lower electronic states, 2 runs (84 to 91 atoms): 82 to 180 s each on 16 vCPUs (AMD EPYC).", "optB88-vdW single point on a slab in our DFT code, with a search for lower electronic states, 2 runs (84 to 91 atoms): 29 to 65 s each on 16 vCPUs (AMD EPYC, Intel Xeon).", "RPBE single point on a slab in our DFT code, with a search for lower electronic states, 2 runs (84 to 91 atoms): 19 to 52 s each on 16 vCPUs (AMD EPYC, Intel Xeon).", "searches for saddles and their ends with a learned potential, and not DFT (91 atoms): 23 s on one shared H100.", "rev-vdW-DF2 force constants of an adsorbate by finite differences in our DFT code, 2 runs (91 atoms): 347 to 545 s each on 16 vCPUs (Intel Xeon)."]}